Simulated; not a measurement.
{"property": "how strain changes a hop's barrier", "host": "silicon", "formula": "Si", "defect": "an interstitial Ag", "symbol": "Ag_i", "method": "Plane-wave PAW DFT, in a supercell of 256 sites with one k-point away from Γ, Gaussian smearing of 0.01 eV and no symmetry, at 0 K and without vibrations, dispersion or spin–orbit coupling. The starts are the lowest form and the highest saddle of the lowest path for long-range travel that a search with elastic bands had found in r²SCAN, without strain and with an older build. r²SCAN relaxed the atoms to 0.005 eV/Å without strain, and to 0.01 at each strain of the series. The saddle, to twice those forces, came from a minimum-mode search that tested its curvature and order once but not its ends, and was mostly followed by relaxations across that mode and our own Newton steps along it. HSE06 and PBEsol each moved the atoms again, without strain. Each method has its own lattice and elastic constants, and its cutoff's middle is 450 eV in r²SCAN, 390 eV in HSE06 and 390 eV in PBEsol. Each relaxed cell was searched for lower electronic states. A strained one starts from the unstrained structure and magnetic order, so another form may come lower under strain. Dipoles come from the stress less the perfect supercell's, averaged over the defect's own symmetry. Charged formation energies have Kumagai and Oba's correction, with r²SCAN's static permittivity and its slope in the strain. Their dipoles take the band edge's own slope, in place of the program's estimated offset. A barrier is a plain difference of energies.", "known_error": "This kind missed its check against measurements. The main methods missed five measured migration volumes, all small, by 93% of their mean size on average. Only one was in a host with a gap, germanium, where r²SCAN has the right sign but over twice the size. No saddle's anisotropy was checked. A migration volume can depend on the supercell's size, mostly in oxides and Ge. In r²SCAN a larger supercell changed 13 of 77 migration volumes by over 10% and 0.5 Å³, with a median of 19% among those. Ten of them were among the 32 in oxides, and two among the five in Ge.", "definitions": "Strain and stress are positive in tension. The conventional cell's a lies along x and its b in the plane of x and y, and tensors are listed as xx, yy, zz, yz, xz and xy. The elastic dipole is minus the formation energy's slope in the strain, with the atoms' chemical potentials fixed. The relaxation volume is that energy's slope in the pressure, where 1 Å³ is 6.24 meV/GPa. It's the crystal's change of volume at a fixed number of sites. An atom's listed neighbours are only its nearest, and may leave out bonds that are over about a tenth longer. A charged defect's values depend on where its electrons go, and have the Fermi level tied to the valence band's top unless they name the conduction band. Where a strain splits either edge, dipoles and slopes take its mean. The barrier is the saddle's energy over the lowest form's, which needn't lie beside it, and leaves out the defect's formation. The migration dipole is the saddle's less the mean over the lowest form's orientations, and a positive migration volume means that pressure raises the barrier. Under biaxial strain the crystal is a film on the named plane with a free face, and under uniaxial stress a bar along the named direction with free sides, both by linear elasticity. Slopes are for the printed orientation under each equivalent plane or direction. The series takes at each sign the one that lowers the energy most, as if the defect could turn, and does so for the form and the saddle separately, so it gives the easiest copy of this hop, which needn't be enough for long-range travel. The barrier's slopes hold only while a strain splits the lowest form's orientations by less than kT.", "notes": ["This charge needn't be the stable one at a given Fermi level."], "host_crystal": {"space_group": "Fd-3m", "a_b_c_Å": {"r²SCAN": [5.444, 5.444, 5.444], "HSE06": [5.439, 5.439, 5.439], "PBEsol": [5.432, 5.432, 5.432]}, "volume_per_atom_Å3": {"r²SCAN": 20.17, "HSE06": 20.11, "PBEsol": 20.04}, "bulk_modulus_GPa": {"r²SCAN": 97, "HSE06": 98, "PBEsol": 94}, "elastic_constants_in_r²SCAN_GPa": {"C11": 168, "C12": 61, "C44": 81}, "band_gap_eV": {"r²SCAN": 0.77, "HSE06": 1.14, "PBEsol": 0.47}, "gap_under_pressure_meV_per_GPa": {"r²SCAN": -17.7, "HSE06": -17.8, "PBEsol": -18.8}}, "lowest_form": {"charge": 1, "net_spin_μB": 0, "structure_in_r²SCAN": {"point_group_within_0.04_Å": "-43m", "in_words": "One Ag lies between the sites, with 4 Si at 2.50 Å and 6 Si at 2.78 Å.", "nearest_atoms_Å": ["Ag 0.00 0.00 0.00", "Si -1.44 -1.44 1.44", "Si 1.44 1.44 1.44", "Si 1.44 -1.44 -1.44", "Si -1.44 1.44 -1.44", "Si 0.00 0.00 -2.78", "Si 0.00 -2.78 0.00", "Si 2.78 0.00 0.00", "Si -2.78 0.00 0.00", "Si 0.00 2.78 0.00", "Si 0.00 0.00 2.78"]}, "Bader_charges_and_volumes_in_r²SCAN": "Ag +0.00 e and 16.4 Å³", "elastic_dipole_eV": {"r²SCAN": [8.6, 8.6, 8.6, 0.0, 0.0, 0.0], "HSE06": [8.8, 8.8, 8.8, 0.0, 0.0, 0.0], "PBEsol": [8.0, 8.0, 8.0, 0.0, 0.0, 0.0]}, "relaxation_volume_Å3": {"r²SCAN": 14.2, "HSE06": 14.4, "PBEsol": 13.6}, "relaxation_volume_with_the_Fermi_level_at_the_conduction_band_Å3": {"r²SCAN": 11.4, "HSE06": 11.6, "PBEsol": 10.6}}, "saddle": {"charge": 1, "net_spin_μB": 0, "structure_in_r²SCAN": {"point_group_within_0.04_Å": "-3m", "in_words": "One Ag lies between the sites, with 6 Si at 2.44 Å.", "nearest_atoms_Å": ["Ag 0.00 0.00 0.00", "Si -0.75 -2.21 -0.75", "Si 2.21 0.75 -0.75", "Si 0.75 -0.75 -2.21", "Si -0.75 0.75 2.21", "Si -2.21 -0.75 0.75", "Si 0.75 2.21 0.75"]}, "Bader_charges_and_volumes_in_r²SCAN": "Ag -0.24 e and 17.7 Å³", "elastic_dipole_eV": {"r²SCAN": [10.8, 10.8, 10.8, 1.7, -1.7, 1.7], "HSE06": [10.9, 10.9, 10.9, 1.8, -1.8, 1.8], "PBEsol": [10.0, 10.0, 10.0, 1.5, -1.5, 1.5]}, "relaxation_volume_Å3": {"r²SCAN": 17.9, "HSE06": 17.8, "PBEsol": 17.2}, "relaxation_volume_with_the_Fermi_level_at_the_conduction_band_Å3": {"r²SCAN": 15.1, "HSE06": 15.0, "PBEsol": 14.2}}, "hop": {"largest_moves_between_its_ends": "Ag by (-1.4, 1.4, -1.4) Å", "barrier_eV": {"r²SCAN": 0.35, "HSE06": 0.41, "PBEsol": 0.4}, "migration_dipole_eV": {"r²SCAN": [2.2, 2.2, 2.2, 1.7, -1.7, 1.7], "HSE06": [2.1, 2.1, 2.1, 1.8, -1.8, 1.8], "PBEsol": [2.1, 2.1, 2.1, 1.5, -1.5, 1.5]}, "migration_volume_Å3": {"r²SCAN": 3.7, "HSE06": 3.4, "PBEsol": 3.6}, "slopes_of_the_barrier": {"meV_per_%_of_biaxial_strain": {"(0 0 1), (0 1 0), (1 0 0)": {"r²SCAN": -28, "HSE06": -26, "PBEsol": -25}}, "meV_per_%_of_strain_under_uniaxial_stress": {"[1 1 0], [1 0 -1], [0 1 1]": {"r²SCAN": -31, "HSE06": -31, "PBEsol": -28}, "[1 -1 0], [1 0 1], [0 1 -1]": {"r²SCAN": 4, "HSE06": 7, "PBEsol": 5}}}, "classical_rates_with_an_assumed_prefactor_of_1e13_per_s": {"at_400_°C": {"log10_of_hops_per_s": {"r²SCAN": 10.4, "HSE06": 9.9, "PBEsol": 10.0}, "factor_at_1_GPa_of_pressure": {"r²SCAN": 0.67, "HSE06": 0.69, "PBEsol": 0.68}, "range_of_the_methods_in_decades": 0.5}, "at_1000_°C": {"log10_of_hops_per_s": {"r²SCAN": 11.6, "HSE06": 11.4, "PBEsol": 11.4}, "factor_at_1_GPa_of_pressure": {"r²SCAN": 0.81, "HSE06": 0.82, "PBEsol": 0.82}, "range_of_the_methods_in_decades": 0.2}}}, "agreement_of_the_methods": "Each of the defect's volumes and slopes has 3 methods. Of the 7 that aren't close to zero, they agree on every sign, and their range is a median 8% of the largest size.", "series_in_r²SCAN": {"hydrostatic_pressure": {"volume_change_%": [-1.5, 0.0, 1.5], "pressure_GPa": [1.5, 0.0, -1.4], "lowest_form": {"mean_distance_from_Ag_to_its_10_nearest_Si_Å": [2.655, 2.667, 2.679]}, "saddle": {"mean_distance_from_Ag_to_its_6_nearest_Si_Å": [2.435, 2.445, 2.454]}, "barrier_eV": [0.386, 0.352, 0.319]}, "biaxial_strain_on_(0 0 1)_unless_another_is_named": {"strain_%": [-2.0, -1.0, 0.0, 1.0, 2.0], "stress_GPa": [-3.91, -1.9, 0.0, 1.78, 3.46], "volume_change_per_unit_strain": 1.27, "lowest_form": {"mean_distance_from_Ag_to_its_10_nearest_Si_Å": [2.647, 2.657, 2.667, 2.677, 2.688]}, "saddle": {"mean_distance_from_Ag_to_its_6_nearest_Si_Å": [2.43, 2.437, 2.445, 2.453, 2.46]}, "barrier_eV": [0.413, 0.382, 0.352, 0.325, 0.3]}, "uniaxial_stress_along_[1 1 0]_unless_another_is_named": {"strain_%": [-1.0, 0.0, 1.0], "stress_GPa": [-1.76, 0.0, 1.69], "volume_change_per_unit_strain": 0.59, "lowest_form": {"mean_distance_from_Ag_to_its_10_nearest_Si_Å": [2.662, 2.667, 2.672]}, "saddle": {"direction": ["[1 -1 0]", null, "[1 1 0]"], "mean_distance_from_Ag_to_its_6_nearest_Si_Å": [2.443, 2.445, 2.451]}, "barrier_eV": [0.347, 0.352, 0.323]}}, "run_times": ["r²SCAN relaxation and search for lower states of the perfect supercell, in the DFT code (256 atoms): 158 s on 16 vCPUs (AMD EPYC).", "r²SCAN relaxation and search for lower states, in the DFT code (257 atoms): 201 s on 16 vCPUs (AMD EPYC).", "r²SCAN relaxations and searches for lower states under strain of the perfect supercell, in the DFT code, 4 runs (256 atoms): 170 to 331 s each on 16 vCPUs (AMD EPYC).", "r²SCAN relaxations and searches for lower states under strain, in the DFT code (257 atoms): 1,148 s on 16 vCPUs (AMD EPYC).", "r²SCAN saddle search and search for lower states, in the DFT code (257 atoms): 529 s on 16 vCPUs (AMD EPYC).", "r²SCAN saddle searches and searches for lower states under strain, in the DFT code (257 atoms): 1,278 s on 16 vCPUs (AMD EPYC).", "HSE06 relaxation and search for lower states of the perfect supercell, in the DFT code (256 atoms): 30 s on one H200.", "HSE06 relaxation and search for lower states, in the DFT code (257 atoms): 43 s on one H100.", "HSE06 saddle search and search for lower states, in the DFT code (257 atoms): 42 s on one H200.", "PBEsol relaxation and search for lower states of the perfect supercell, in the DFT code (256 atoms): 60 s on 16 vCPUs (AMD EPYC).", "PBEsol relaxation and search for lower states, in the DFT code (257 atoms): 88 s on 16 vCPUs (AMD EPYC).", "PBEsol saddle search and search for lower states, in the DFT code (257 atoms): 106 s on 16 vCPUs (AMD EPYC)."]}